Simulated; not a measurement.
{"formula": "NaPr2RuO6", "space_group": "P2_1/c", "property": "Bader charges", "method": {"name": "r²SCAN, with Bader's analysis of the density", "program": "our DFT code", "known_error": "In our tests on ten compounds of lanthanides with 4f in the core, our DFT code's charge on the lanthanide was 0.03 to 0.08 e higher than VASP's, and no other element's differed by more."}, "notes": ["A Bader charge is not an oxidation state: in a salt it's usually smaller, and in an alloy it also counts how the atoms share the space.", "Our own script averages the atoms' charges, and gives any maximum of the density on a bond between two like atoms of a non-metal or metalloid to those atoms.", "The remaining notes are on the crystal's structure and ground state.", "Pr is calculated as trivalent, with its 4f electrons held in the core, so their moment and levels are left out. Its PAW file is pslibrary's, regenerated with an added f projector that was set by agreement with VASP.", "Pr's filled 4f level can really lie above the anions' bands, and narrow the gap greatly.", "r²SCAN can choose the wrong magnetic order, or give one to a crystal that really has none."], "caution": "The crystal's structure or ground state is in some doubt; see the notes after the results.", "structure": {"cell": {"a": 5.538, "b": 5.943, "c": 9.63, "beta": 124.28}, "sites": [["Na", "2a", 0, 0, 0], ["Pr", "4e", 0.2283, 0.0708, 0.7476], ["Ru", "2d", 0.5, 0, 0.5], ["O", "4e", 0.1616, 0.1744, 0.4509], ["O", "4e", 0.27, 0.7205, 0.4374], ["O", "4e", 0.3787, 0.0425, 0.2685]], "relaxed_in": "r²SCAN", "starting_structure": "a measured one from the Crystallography Open Database"}, "values": {"mean_charges_e": {"Na": 0.86, "Pr": 2.23, "Ru": 2.09, "O": -1.24}, "mean_basin_volumes_Å3": {"Na": 7.0, "Pr": 17.0, "Ru": 9.6, "O": 13.4}}, "ground_state": {"method": "r²SCAN", "program": "our DFT code", "energy_above_hull_meV_per_atom": 0, "magnetic_order_without_4f_moments": "antiferromagnetic"}, "notes_on_the_results": {"notes": ["The remaining notes are on the crystal's structure and ground state.", "Without a U, the gap in r²SCAN of a compound with moments on an open d shell can be several times too narrow.", "The ground state leaves out spin–orbit coupling, which is strong on Ru, and can change or remove the moments, and with them the order and any gap."]}, "run_times": {"this_property": ["Our DFT code, r²SCAN single point with Bader charges (20 atoms, 150 k-points, spin-polarised): 59 s on 16 vCPUs (AMD EPYC)."]}}